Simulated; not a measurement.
{"material": "amorphous Sr₀.₆La₀.₄O₁.₂ on InGaAs₂", "family": "amorphous insulators on silicon, germanium and other cubic channels", "design": {"channel": "InGaAs2", "host": "Sr", "guest": "La", "share": 0.4, "nitrogen": 0}, "what": "one periodic stack of amorphous Sr₀.₆La₀.₄O₁.₂ and InGaAs₂(001), with two interfaces", "formula": "Ga24In24La24Sr36As40O84", "method": "A stack is periodic, with two abrupt interfaces on InGaAs₂(001), and has no native oxide, interlayer, hydrogen or fixed charge. Both of the channel's faces end in Ga and In. The insulator has just enough extra anions to take the electrons of the faces' cut bonds. The channel is an unstrained, ordered cell of eight atoms, and not a random alloy. The insulator was melted and quenched between the faces by the learned potential PET-MAD, with every mass set to 25 u, under restraints that keep the channel whole, its back bonds free of anions, the anions apart and the film unpolarised. Then r²SCAN relaxed it for up to about eight steps at one k-point, with the channel's inner planes held, and lined up the two sides by the potentials at their atoms. The insulator's edges are medians over 6 cells of the glass alone, which PET-MAD quenched and r²SCAN relaxed. They are from PBE0 with 1/ε∞ of exact exchange, in one snapshot of PET-MAD's zero-point and 300 K vibrations. The channel's edges are HSE06's at r²SCAN's lattice, with the valence edge raised as spin–orbit coupling raises r²SCAN's. The code is our DFT code, but for the channel's lattice and spin–orbit shift and the glass's ε∞, which are VASP's.", "check_against_measurements": {"summary": "This method failed its check, against internal photoemission from one group on 12 channels and photoemission from seven groups on silicon. Between channels, a change in the insulator's conduction edge over the channel's valence edge was 0.68 eV off (root mean square), where 0.5 was allowed and predicting no change gives 0.70. A change of insulator was 0.69 eV off for electrons, against 0.64, and 0.87 for holes, against 0.92. Without silica, both were about twice as far off as predicting no change. Against internal photoemission, the conduction edges of insulators other than silica lay 0.5 eV too low on silicon, on average, and 0.5 eV too high on germanium. Barriers for holes were 0.7 eV too high on average, and Al₂O₃'s and HfO₂'s on silicon 0.9 to 2.3 eV too high. Nine of the alloy channels weren't compared, SiGe among them. The channel's gap, which the barrier for electrons subtracts, is unchecked, as are the density, the permittivity and the bonds.", "properties": {}}, "caveats": ["The potential feels no long-range field, and it sets where the ions near the interface end up, and so the interface's dipole. Melting eight pairs again in r²SCAN moved their mean barriers by up to 0.7 eV, and the standard errors leave that out.", "A stack has a gap if r²SCAN gives it over 0.3 eV at its one k-point. The others are averaged in, and the mean is unsound if they are the majority.", "By our own rule, a cell is partly crystallised if its cations' strongest Bragg peak is over half a perfect crystal's. Glassy ones have 0.15 to 0.4 of it, and some lie between.", "The hybrid's gaps of these glasses can miss those of real films by about 2 eV either way. Silica's is 9.9 eV against a measured 8.9 (Afanas'ev and Stesmans, 2000)."], "this_stack": {"electron_barrier_ev": 2.445, "hole_barrier_ev": 1.487, "r2scan_gap_at_one_k_point_ev": 1.4}, "mean_of_all_stacks": {"electron_barrier_ev": 2.131, "hole_barrier_ev": 1.8, "percent_with_a_gap": 100.0}, "partly_crystallised": false, "strongest_bragg_peak_of_the_cations": 0.492, "mean_atom_of_the_channel_faces": {"bonds_to_insulator_anions": 1.938, "bonds_to_insulator_cations": 0.0, "bonds_along_the_face": 0.0, "share_with_under_four_bonds": 0.125}, "largest_force_left_ev_angstrom": 0.242, "quench_ps": 14.1, "structure_from_learned_potential": {"lattice_angstrom": [[11.782, 0.0, 0.0], [0.0, 11.782, 0.0], [0.0, 0.0, 36.972]], "sites_fractional": [["Ga", 0.0089, 0.0062, 0.3977], ["In", 0.3125, 0.2887, 0.4021], ["Ga", 0.0016, 0.4799, 0.3993], ["In", 0.3067, 0.8162, 0.3961], ["Ga", 0.4724, 0.9765, 0.3924], ["In", 0.7883, 0.279, 0.4], ["Ga", 0.4919, 0.5199, 0.3937], ["In", 0.794, 0.7837, 0.4087], ["As", 0.1281, 0.3633, 0.3609], ["As", 0.3952, 0.136, 0.3579], ["As", 0.1228, 0.8782, 0.36], ["As", 0.3785, 0.6429, 0.3555], ["As", 0.6217, 0.3801, 0.362], ["As", 0.8929, 0.1339, 0.3579], ["As", 0.6287, 0.869, 0.3624], ["As", 0.8943, 0.6314, 0.3641], ["Ga", 0.0072, 0.2529, 0.3185], ["In", 0.2525, 0.0071, 0.3193], ["Ga", 0.0043, 0.7512, 0.3205], ["In", 0.2481, 0.5017, 0.3199], ["Ga", 0.5115, 0.2582, 0.3187], ["In", 0.7526, 0.004, 0.3208], ["Ga", 0.5076, 0.754, 0.3187], ["In", 0.7552, 0.508, 0.3215], ["As", 0.1151, 0.125, 0.2788], ["As", 0.385, 0.375, 0.2788], ["As", 0.1151, 0.625, 0.2788], ["As", 0.385, 0.875, 0.2788], ["As", 0.6151, 0.125, 0.2788], ["As", 0.885, 0.375, 0.2788], ["As", 0.6151, 0.625, 0.2788], ["As", 0.885, 0.875, 0.2788], ["Ga", 0.0, 0.0, 0.239], ["In", 0.25, 0.25, 0.239], ["Ga", 0.0, 0.5, 0.239], ["In", 0.25, 0.75, 0.239], ["Ga", 0.5, 0.0, 0.239], ["In", 0.75, 0.25, 0.239], ["Ga", 0.5, 0.5, 0.239], ["In", 0.75, 0.75, 0.239], ["As", 0.1151, 0.375, 0.1992], ["As", 0.385, 0.125, 0.1992], ["As", 0.1151, 0.875, 0.1992], ["As", 0.385, 0.625, 0.1992], ["As", 0.6151, 0.375, 0.1992], ["As", 0.885, 0.125, 0.1992], ["As", 0.6151, 0.875, 0.1992], ["As", 0.885, 0.625, 0.1992], ["Ga", 0.0, 0.25, 0.1593], ["In", 0.25, 0.0, 0.1593], ["Ga", 0.0, 0.75, 0.1593], ["In", 0.25, 0.5, 0.1593], ["Ga", 0.5, 0.25, 0.1593], ["In", 0.75, 0.0, 0.1593], ["Ga", 0.5, 0.75, 0.1593], ["In", 0.75, 0.5, 0.1593], ["As", 0.1151, 0.125, 0.1195], ["As", 0.385, 0.375, 0.1195], ["As", 0.1151, 0.625, 0.1195], ["As", 0.385, 0.875, 0.1195], ["As", 0.6151, 0.125, 0.1195], ["As", 0.885, 0.375, 0.1195], ["As", 0.6151, 0.625, 0.1195], ["As", 0.885, 0.875, 0.1195], ["Ga", 0.998, 0.002, 0.0805], ["In", 0.25, 0.2545, 0.0778], ["Ga", 0.9975, 0.5016, 0.0797], ["In", 0.2538, 0.7481, 0.0791], ["Ga", 0.5032, 0.9987, 0.0809], ["In", 0.7517, 0.2478, 0.0781], ["Ga", 0.4964, 0.5014, 0.08], ["In", 0.7514, 0.7482, 0.0795], ["As", 0.1117, 0.387, 0.0369], ["As", 0.4007, 0.1279, 0.0401], ["As", 0.1208, 0.8842, 0.0417], ["As", 0.3811, 0.6205, 0.036], ["As", 0.621, 0.3879, 0.0398], ["As", 0.8837, 0.1144, 0.0368], ["As", 0.6205, 0.8782, 0.0394], ["As", 0.8881, 0.6281, 0.0373], ["Ga", 0.0184, 0.2353, 0.0023], ["In", 0.2458, 0.0237, 0.0038], ["Ga", 0.0058, 0.7632, 0.0021], ["In", 0.2063, 0.5413, 0.9939], ["Ga", 0.5293, 0.2458, 0.0012], ["In", 0.769, 0.9659, 0.9935], ["Ga", 0.5156, 0.7454, 0.0015], ["In", 0.7433, 0.5227, 0.9961], ["O", 0.8386, 0.7371, 0.6501], ["La", 0.3822, 0.3425, 0.5178], ["Sr", 0.1882, 0.3712, 0.817], ["Sr", 0.5273, 0.7927, 0.4544], ["O", 0.0734, 0.6696, 0.7283], ["O", 0.6682, 0.55, 0.7143], ["Sr", 0.7469, 0.6944, 0.8311], ["La", 0.6512, 0.8003, 0.6197], ["La", 0.0645, 0.0607, 0.9353], ["O", 0.5218, 0.6383, 0.8226], ["O", 0.1301, 0.6565, 0.5076], ["O", 0.6798, 0.815, 0.7749], ["O", 0.3788, 0.4413, 0.4171], ["Sr", 0.8072, 0.3054, 0.81], ["La", 0.9281, 0.9176, 0.6143], ["Sr", 0.4993, 0.15, 0.6543], ["La", 0.0205, 0.229, 0.7334], ["O", 0.3095, 0.2545, 0.782], ["O", 0.1638, 0.5826, 0.8073], ["La", 0.5977, 0.1472, 0.4744], ["Sr", 0.6297, 0.1321, 0.7673], ["O", 0.4065, 0.4198, 0.5774], ["Sr", 0.5911, 0.51, 0.774], ["O", 0.7127, 0.2505, 0.6538], ["O", 0.0815, 0.351, 0.5965], ["O", 0.9555, 0.242, 0.957], ["O", 0.6046, 0.3278, 0.5014], ["O", 0.6951, 0.9412, 0.9418], ["Sr", 0.0983, 0.4996, 0.5484], ["Sr", 0.2825, 0.6647, 0.748], ["O", 0.5291, 0.5598, 0.9031], ["Sr", 0.7856, 0.3906, 0.701], ["Sr", 0.4529, 0.6266, 0.5612], ["La", 0.8899, 0.6131, 0.6096], ["O", 0.9777, 0.4335, 0.733], ["Sr", 0.4538, 0.2498, 0.8296], ["La", 0.7762, 0.2262, 0.9359], ["O", 0.4198, 0.5201, 0.7366], ["O", 0.0193, 0.2566, 0.806], ["O", 0.0859, 0.5189, 0.4385], ["O", 0.5772, 0.0665, 0.7089], ["O", 0.2575, 0.021, 0.524], ["O", 0.8125, 0.0788, 0.8168], ["O", 0.4511, 0.3579, 0.6593], ["La", 0.8774, 0.8484, 0.9112], ["O", 0.9529, 0.0938, 0.5899], ["O", 0.1136, 0.6828, 0.9765], ["Sr", 0.5994, 0.7591, 0.9139], ["O", 0.8967, 0.3925, 0.4246], ["O", 0.1539, 0.1555, 0.8903], ["O", 0.1426, 0.0659, 0.7271], ["Sr", 0.278, 0.0468, 0.7757], ["Sr", 0.1279, 0.7882, 0.84], ["La", 0.9856, 0.5794, 0.7792], ["La", 0.0102, 0.1075, 0.8443], ["O", 0.7701, 0.3115, 0.5765], ["O", 0.3326, 0.3878, 0.8638], ["Sr", 0.3006, 0.9998, 0.8762], ["O", 0.274, 0.9872, 0.9482], ["Sr", 0.0579, 0.8758, 0.713], ["La", 0.3843, 0.583, 0.8611], ["O", 0.963, 0.1725, 0.6754], ["Sr", 0.9562, 0.6317, 0.477], ["O", 0.9653, 0.2167, 0.5062], ["La", 0.4959, 0.0191, 0.9535], ["O", 0.3294, 0.6927, 0.6817], ["O", 0.6032, 0.3142, 0.7925], ["O", 0.3645, 0.8498, 0.7635], ["O", 0.0797, 0.6309, 0.6237], ["O", 0.1537, 0.9889, 0.8251], ["O", 0.7137, 0.4223, 0.951], ["Sr", 0.7067, 0.8359, 0.5256], ["O", 0.2648, 0.1737, 0.6069], ["Sr", 0.1735, 0.087, 0.6594], ["O", 0.8136, 0.5137, 0.8096], ["O", 0.757, 0.1888, 0.4466], ["O", 0.7448, 0.2804, 0.879], ["O", 0.4425, 0.2981, 0.963], ["La", 0.5041, 0.5783, 0.6789], ["O", 0.1927, 0.3486, 0.5189], ["O", 0.0762, 0.0825, 0.4354], ["O", 0.3102, 0.7945, 0.4531], ["O", 0.7653, 0.7459, 0.4623], ["La", 0.5097, 0.846, 0.8086], ["O", 0.8927, 0.0577, 0.9008], ["O", 0.9062, 0.4635, 0.6523], ["O", 0.6497, 0.8614, 0.8569], ["Sr", 0.2716, 0.0362, 0.4592], ["O", 0.2929, 0.5119, 0.9455], ["Sr", 0.3558, 0.3392, 0.7228], ["O", 0.4061, 0.5171, 0.5035], ["La", 0.9176, 0.2736, 0.6207], ["O", 0.9386, 0.7657, 0.8088], ["La", 0.2719, 0.3529, 0.6206], ["Sr", 0.4486, 0.8936, 0.7023], ["La", 0.0719, 0.5186, 0.6823], ["La", 0.2402, 0.7785, 0.634], ["Sr", 0.0917, 0.2999, 0.4621], ["La", 0.8395, 0.9175, 0.784], ["Sr", 0.893, 0.0553, 0.4727], ["O", 0.1861, 0.3542, 0.6848], ["Sr", 0.2689, 0.5831, 0.4591], ["Sr", 0.7518, 0.7396, 0.7096], ["O", 0.5319, 0.1855, 0.5914], ["O", 0.7892, 0.6836, 0.8963], ["Sr", 0.2452, 0.8131, 0.5195], ["O", 0.3023, 0.2352, 0.455], ["O", 0.7545, 0.9789, 0.6347], ["O", 0.5924, 0.5892, 0.6145], ["O", 0.3532, 0.9685, 0.6497], ["La", 0.5912, 0.3667, 0.6054], ["O", 0.4533, 0.8127, 0.9609], ["O", 0.9002, 0.5016, 0.5237], ["Sr", 0.7229, 0.4856, 0.8891], ["O", 0.3226, 0.7748, 0.8723], ["Sr", 0.6703, 0.0579, 0.8662], ["O", 0.091, 0.9035, 0.6499], ["O", 0.3204, 0.7794, 0.5791], ["O", 0.8657, 0.925, 0.7236], ["O", 0.8193, 0.2102, 0.7405], ["O", 0.8986, 0.9204, 0.4206], ["O", 0.5842, 0.9153, 0.5767], ["Sr", 0.2494, 0.7795, 0.9362], ["Sr", 0.1185, 0.1726, 0.5527], ["O", 0.9139, 0.8606, 0.9747], ["O", 0.5562, 0.7137, 0.5127], ["Sr", 0.7043, 0.0903, 0.5773], ["Sr", 0.2756, 0.3042, 0.9222], ["O", 0.6158, 0.6422, 0.9792], ["O", 0.5811, 0.7663, 0.6777], ["O", 0.496, 0.0061, 0.4412], ["O", 0.8291, 0.7849, 0.5769], ["Sr", 0.391, 0.0087, 0.5807], ["La", 0.7758, 0.0864, 0.6879], ["Sr", 0.6038, 0.5378, 0.4828], ["O", 0.6322, 0.15, 0.9784], ["La", 0.8172, 0.3318, 0.5166], ["O", 0.4914, 0.0465, 0.8124], ["O", 0.0738, 0.8712, 0.9014], ["O", 0.5555, 0.6124, 0.4266], ["La", 0.4896, 0.49, 0.9584], ["O", 0.1477, 0.1594, 0.9857], ["O", 0.7142, 0.0452, 0.5099], ["O", 0.479, 0.0799, 0.8986]]}, "structure_after_r2scan": {"lattice_angstrom": [[11.782, 0.0, 0.0], [0.0, 11.782, 0.0], [0.0, 0.0, 36.972]], "sites_fractional": [["Ga", 0.995, 0.002, 0.3994], ["In", 0.3017, 0.2846, 0.4054], ["Ga", 0.9857, 0.4695, 0.403], ["In", 0.2578, 0.7633, 0.3943], ["Ga", 0.5046, 0.0039, 0.3902], ["In", 0.7732, 0.2624, 0.3995], ["Ga", 0.4891, 0.5095, 0.3935], ["In", 0.7887, 0.7691, 0.4115], ["As", 0.1214, 0.3606, 0.3632], ["As", 0.3906, 0.1397, 0.358], ["As", 0.1122, 0.8801, 0.3589], ["As", 0.3796, 0.6328, 0.3533], ["As", 0.6169, 0.3736, 0.3609], ["As", 0.8896, 0.1282, 0.3572], ["As", 0.6269, 0.8623, 0.3626], ["As", 0.8892, 0.625, 0.3649], ["Ga", 0.0044, 0.2509, 0.3191], ["In", 0.2525, 0.0041, 0.3193], ["Ga", 0.9976, 0.7455, 0.3201], ["In", 0.2409, 0.4931, 0.3199], ["Ga", 0.5091, 0.2571, 0.3174], ["In", 0.7504, 1.0, 0.3204], ["Ga", 0.5039, 0.7549, 0.3177], ["In", 0.7523, 0.504, 0.3218], ["As", 0.1151, 0.125, 0.2788], ["As", 0.385, 0.375, 0.2788], ["As", 0.1151, 0.625, 0.2788], ["As", 0.385, 0.875, 0.2788], ["As", 0.6151, 0.125, 0.2788], ["As", 0.885, 0.375, 0.2788], ["As", 0.6151, 0.625, 0.2788], ["As", 0.885, 0.875, 0.2788], ["Ga", 0.0, 0.0, 0.239], ["In", 0.25, 0.25, 0.239], ["Ga", 0.0, 0.5, 0.239], ["In", 0.25, 0.75, 0.239], ["Ga", 0.5, 0.0, 0.239], ["In", 0.75, 0.25, 0.239], ["Ga", 0.5, 0.5, 0.239], ["In", 0.75, 0.75, 0.239], ["As", 0.1151, 0.375, 0.1992], ["As", 0.385, 0.125, 0.1992], ["As", 0.1151, 0.875, 0.1992], ["As", 0.385, 0.625, 0.1992], ["As", 0.6151, 0.375, 0.1992], ["As", 0.885, 0.125, 0.1992], ["As", 0.6151, 0.875, 0.1992], ["As", 0.885, 0.625, 0.1992], ["Ga", 0.0, 0.25, 0.1593], ["In", 0.25, 0.0, 0.1593], ["Ga", 0.0, 0.75, 0.1593], ["In", 0.25, 0.5, 0.1593], ["Ga", 0.5, 0.25, 0.1593], ["In", 0.75, 0.0, 0.1593], ["Ga", 0.5, 0.75, 0.1593], ["In", 0.75, 0.5, 0.1593], ["As", 0.1151, 0.125, 0.1195], ["As", 0.385, 0.375, 0.1195], ["As", 0.1151, 0.625, 0.1195], ["As", 0.385, 0.875, 0.1195], ["As", 0.6151, 0.125, 0.1195], ["As", 0.885, 0.375, 0.1195], ["As", 0.6151, 0.625, 0.1195], ["As", 0.885, 0.875, 0.1195], ["Ga", 0.9962, 0.0027, 0.0799], ["In", 0.2496, 0.2544, 0.0774], ["Ga", 0.9975, 0.5009, 0.0792], ["In", 0.2527, 0.7483, 0.0791], ["Ga", 0.5031, 0.9969, 0.0805], ["In", 0.754, 0.2455, 0.0778], ["Ga", 0.4969, 0.4994, 0.0791], ["In", 0.7501, 0.7488, 0.0789], ["As", 0.111, 0.3853, 0.037], ["As", 0.397, 0.1239, 0.0406], ["As", 0.1163, 0.8809, 0.042], ["As", 0.3759, 0.6169, 0.037], ["As", 0.6208, 0.3819, 0.0396], ["As", 0.8804, 0.1115, 0.0361], ["As", 0.6146, 0.8737, 0.0394], ["As", 0.8835, 0.6238, 0.0374], ["Ga", 0.0161, 0.235, 0.0019], ["In", 0.239, 0.0214, 0.0043], ["Ga", 0.9985, 0.7615, 0.0023], ["In", 0.2045, 0.5385, 0.9935], ["Ga", 0.5314, 0.2342, 0.0018], ["In", 0.7499, 0.9725, 0.992], ["Ga", 0.5061, 0.7399, 0.0014], ["In", 0.7377, 0.5193, 0.9952], ["O", 0.8022, 0.7101, 0.6459], ["La", 0.3525, 0.3077, 0.5276], ["Sr", 0.1556, 0.356, 0.8194], ["Sr", 0.5143, 0.7806, 0.448], ["O", 0.0356, 0.6406, 0.7266], ["O", 0.6366, 0.5248, 0.7154], ["Sr", 0.7156, 0.6993, 0.8289], ["La", 0.621, 0.7738, 0.6188], ["La", 0.058, 0.0575, 0.9355], ["O", 0.4876, 0.623, 0.8189], ["O", 0.1324, 0.6407, 0.5115], ["O", 0.6454, 0.8335, 0.7764], ["O", 0.3756, 0.4364, 0.4185], ["Sr", 0.775, 0.2813, 0.8091], ["La", 0.8971, 0.8791, 0.614], ["Sr", 0.4539, 0.126, 0.6522], ["La", 0.9861, 0.2088, 0.7342], ["O", 0.2737, 0.2364, 0.7836], ["O", 0.1224, 0.5633, 0.8062], ["La", 0.575, 0.1426, 0.4764], ["Sr", 0.5839, 0.0992, 0.7665], ["O", 0.3481, 0.4128, 0.5815], ["Sr", 0.5604, 0.4843, 0.7752], ["O", 0.6662, 0.2236, 0.6519], ["O", 0.0538, 0.3202, 0.5974], ["O", 0.953, 0.2435, 0.9569], ["O", 0.6134, 0.3193, 0.4993], ["O", 0.6789, 0.9334, 0.9404], ["Sr", 0.1012, 0.4882, 0.5572], ["Sr", 0.2467, 0.6373, 0.7488], ["O", 0.5232, 0.5477, 0.9014], ["Sr", 0.7463, 0.3598, 0.7005], ["Sr", 0.4257, 0.5986, 0.5625], ["La", 0.852, 0.5767, 0.6035], ["O", 0.9254, 0.4112, 0.7333], ["Sr", 0.4197, 0.2319, 0.8304], ["La", 0.7733, 0.2227, 0.9341], ["O", 0.3893, 0.4962, 0.7369], ["O", 0.9872, 0.2416, 0.8058], ["O", 0.061, 0.5143, 0.4431], ["O", 0.5335, 0.0457, 0.7067], ["O", 0.2474, 0.9996, 0.5232], ["O", 0.7904, 0.0564, 0.822], ["O", 0.4186, 0.335, 0.6614], ["La", 0.8661, 0.8449, 0.9137], ["O", 0.9566, 0.063, 0.5977], ["O", 0.1066, 0.678, 0.9771], ["Sr", 0.5891, 0.7462, 0.9159], ["O", 0.8876, 0.3677, 0.425], ["O", 0.1423, 0.1456, 0.8889], ["O", 0.1029, 0.0459, 0.7259], ["Sr", 0.2408, 0.0282, 0.7745], ["Sr", 0.0977, 0.7711, 0.8382], ["La", 0.9455, 0.5595, 0.7788], ["La", 0.9825, 0.094, 0.8451], ["O", 0.7427, 0.2901, 0.5777], ["O", 0.3095, 0.3791, 0.8641], ["Sr", 0.2806, 0.9884, 0.8711], ["O", 0.2645, 0.9826, 0.949], ["Sr", 0.0301, 0.847, 0.7143], ["La", 0.3666, 0.5701, 0.8629], ["O", 0.9159, 0.1623, 0.6777], ["Sr", 0.948, 0.6281, 0.488], ["O", 0.9375, 0.1955, 0.5075], ["La", 0.4789, 0.0165, 0.9508], ["O", 0.3012, 0.6709, 0.6832], ["O", 0.5714, 0.2842, 0.7922], ["O", 0.3206, 0.829, 0.7629], ["O", 0.0488, 0.5937, 0.6197], ["O", 0.1187, 0.9711, 0.8239], ["O", 0.7109, 0.4219, 0.9496], ["Sr", 0.6641, 0.8216, 0.525], ["O", 0.2455, 0.151, 0.6112], ["Sr", 0.1248, 0.0562, 0.6562], ["O", 0.7725, 0.5025, 0.8138], ["O", 0.7213, 0.1519, 0.439], ["O", 0.7377, 0.2733, 0.8782], ["O", 0.4457, 0.2815, 0.9629], ["La", 0.4707, 0.5537, 0.681], ["O", 0.1684, 0.3259, 0.5208], ["O", 0.0602, 0.0748, 0.4374], ["O", 0.2958, 0.7759, 0.447], ["O", 0.748, 0.7476, 0.4646], ["La", 0.4675, 0.827, 0.8083], ["O", 0.8812, 0.0554, 0.9053], ["O", 0.8609, 0.4351, 0.6504], ["O", 0.5941, 0.8448, 0.8594], ["Sr", 0.2534, 0.0219, 0.4588], ["O", 0.2905, 0.5002, 0.9461], ["Sr", 0.3199, 0.3156, 0.7247], ["O", 0.3895, 0.4777, 0.5072], ["La", 0.8892, 0.2466, 0.6212], ["O", 0.9051, 0.756, 0.8018], ["La", 0.2364, 0.3309, 0.6267], ["Sr", 0.4126, 0.8646, 0.7015], ["La", 0.024, 0.4959, 0.6815], ["La", 0.21, 0.75, 0.634], ["Sr", 0.0697, 0.2765, 0.4644], ["La", 0.8164, 0.9193, 0.7778], ["Sr", 0.8609, 0.0375, 0.4731], ["O", 0.1461, 0.3385, 0.6888], ["Sr", 0.2515, 0.5505, 0.4652], ["Sr", 0.7273, 0.7127, 0.7067], ["O", 0.4932, 0.1778, 0.5857], ["O", 0.7795, 0.6867, 0.8929], ["Sr", 0.2666, 0.7906, 0.5178], ["O", 0.2876, 0.2223, 0.4565], ["O", 0.7264, 0.9557, 0.6316], ["O", 0.57, 0.5586, 0.611], ["O", 0.312, 0.9344, 0.6488], ["La", 0.5665, 0.345, 0.6092], ["O", 0.4411, 0.8086, 0.9617], ["O", 0.8932, 0.5005, 0.5366], ["Sr", 0.7214, 0.4807, 0.8842], ["O", 0.2925, 0.7604, 0.8696], ["Sr", 0.6382, 0.0372, 0.8662], ["O", 0.0562, 0.8653, 0.6514], ["O", 0.3021, 0.7558, 0.5805], ["O", 0.8346, 0.8969, 0.7168], ["O", 0.7814, 0.1615, 0.7438], ["O", 0.8923, 0.907, 0.4209], ["O", 0.5512, 0.8982, 0.5764], ["Sr", 0.2346, 0.7773, 0.9349], ["Sr", 0.0935, 0.1493, 0.5554], ["O", 0.9024, 0.8584, 0.9767], ["O", 0.5, 0.7072, 0.5075], ["Sr", 0.6653, 0.0723, 0.5776], ["Sr", 0.2725, 0.2857, 0.9222], ["O", 0.6056, 0.6347, 0.9797], ["O", 0.5524, 0.7405, 0.6771], ["O", 0.4718, 0.9934, 0.4372], ["O", 0.793, 0.7583, 0.5725], ["Sr", 0.3587, 0.982, 0.5817], ["La", 0.7374, 0.0589, 0.6866], ["Sr", 0.5688, 0.5173, 0.4826], ["O", 0.6328, 0.1346, 0.9796], ["La", 0.8058, 0.3282, 0.5218], ["O", 0.4382, 0.0268, 0.8148], ["O", 0.0603, 0.8674, 0.9025], ["O", 0.5628, 0.5992, 0.4245], ["La", 0.4883, 0.4756, 0.9562], ["O", 0.1461, 0.1598, 0.986], ["O", 0.6841, 0.0316, 0.51], ["O", 0.4505, 0.0868, 0.8977]]}, "definitions": "The barrier for holes is the channel's valence edge less the insulator's, and that for electrons is the insulator's conduction edge less the channel's. By our own rule, the glass's valence edge passes over one filled level for every 20 anions, which in oxides usually puts it 0.2 to 0.7 eV under the highest, and with nitrogen can put it further. Its conduction edge passes over up to as many empty levels that are spread over fewer than ten atoms.", "run_times": ["r²SCAN and HSE06 on the channel's crystal in our DFT code (8 atoms): 279 s on 16 vCPUs (AMD EPYC).", "melt, quench and vibrations of the glass with PET-MAD, 6 runs (99 atoms): 1,492 to 2,119 s each on 4 vCPUs (AMD EPYC).", "r²SCAN relaxation of the glass in our DFT code, 6 runs (99 atoms): 334 to 785 s each on 16 vCPUs (AMD EPYC, Intel Xeon).", "levels of the glass in our DFT code, once with HSE06 and twice with dielectric-dependent PBE0, 6 runs (99 atoms): 349 to 978 s each on 16 vCPUs (AMD EPYC, Intel Xeon).", "melt and quench of the insulator on the channel with PET-MAD, 10 runs (232 atoms): 476 to 1,099 s each on 16 vCPUs (AMD EPYC, Intel Xeon).", "r²SCAN relaxation of the stack in our DFT code, 10 runs (232 atoms): 401 to 931 s each on 16 vCPUs (AMD EPYC, Intel Xeon)."]}